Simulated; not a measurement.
{"formula": "Tl4CeY3S8", "space_group": "R-3m", "property": "orbital make-up of the electronic states", "method": {"name": "r²SCAN+rVV10, with Löwdin's projections of the states", "program": "our DFT code", "known_error": "In our tests on 61 crystals, our DFT code and VASP agreed within 0.05 eV on a centre and 1 point on a share nine times in ten, but another choice of orbitals often changes a share by 10 to 60% of itself, and typically moves a centre by 0.1 eV, or by 0.3 for an early metal's d and 0.7 for a metal's p."}, "notes": ["Our DFT code projects the states on free atoms' orbitals, made orthogonal by Löwdin's method, and our own script averages over energy, so counts and shares are approximate.", "The values leave out spin–orbit coupling.", "The remaining notes are on the crystal's structure and ground state.", "r²SCAN leaves the 4f electron of trivalent Ce at the Fermi level, which can make an insulator a metal. A partly filled 4f shell has several states in r²SCAN, and a calculation can end in one that is up to 0.1 eV per atom above the lowest.", "Beside the open 4f shell of trivalent Ce, Eu or Yb, the gap in r²SCAN+rVV10 usually opens at the 4f levels, and was 4 to 8 times too narrow in our tests on five oxides.", "With spin–orbit coupling a gap in r²SCAN+rVV10 is usually too narrow, so it needn't be nearer the real one than the gap without.", "r²SCAN+rVV10 can choose the wrong magnetic order, or give one to a crystal that really has none."], "caution": "The crystal's structure or ground state is in some doubt; see the notes after the results.", "structure": {"cell": {"a": 8.09, "c": 22.318}, "sites": [["Tl", "3a", 0, 0, 0], ["Tl", "9e", 0.5, 0, 0], ["Ce", "3b", 0, 0, 0.5], ["Y", "9d", 0.5, 0, 0.5], ["S", "6c", 0, 0, 0.2331], ["S", "18h", 0.1622, 0.8378, 0.0992]], "relaxed_in": "r²SCAN+rVV10", "starting_structure": "a calculated one from the Alexandria database"}, "values": {"filled_shells": null, "shares_of_the_band_edges_percent": null}, "ground_state": {"method": "r²SCAN+rVV10", "program": "our DFT code", "energy_above_hull_meV_per_atom": 5, "magnetic_order": "ferromagnetic", "kind_of_order_is_decided_in_this_method": false}, "notes_on_the_results": {"notes": ["A run for this analysis departs from the ground state's: a moment differs by 2.00 μB. So one of the two isn't converged, or they are in different states. For that reason its figures, which follow, don't count as the crystal's values. Filled states per atom, of the shells that this analysis covers, with their centre, and in brackets their mean energies around the 10% and the 90% mark: Tl 6s, 1.9 electrons at −5.47 eV (−7.04 to −2.21); Tl 6p, 0.9 electrons at −5.73 eV (−13.26 to −3.06); Ce 5d, 1.8 electrons at −4.89 eV (−13.28 to −2.62); Ce 4f, 1.2 electrons at −0.31 eV (−2.70 to 0.00); Y 4d, 1.7 electrons at −4.69 eV (−12.88 to −2.58); S 3p, 4.7 electrons at −3.43 eV (−5.01 to −2.31). Energies are from the valence-band top, and states are counted down to −12 eV, or −17 for Tl 6s, Tl 6p, Ce 5d, Y 4d and S 3p. A shell may have gaps between its marks, and a little weight in a distant band can pull either one far out. The d shells of Ce and Y are wide enough to take in part of their neighbours' states, so their counts can be too high.", "A run for this analysis departs from the ground state's: a moment differs by 2.00 μB. So one of the two isn't converged, or they are in different states. For that reason its figures, which follow, don't count as the crystal's values. States within 0.3 eV of the valence-band top: 98% Ce 4f, 1% Y 4d and 1% Tl 6p. The highest filled state itself is 99% Ce 4f. States within 0.3 eV of the conduction-band bottom: 54% Ce 4f, 16% Tl 6p, 16% Y 4d, 5% S 3p, 3% Ce 5d and 6% in other orbitals. The lowest empty state itself is 67% Tl 6p, 17% S 3p, 3% Ce 4f and 13% in other orbitals. The analysis covers only Tl 6s, Tl 6p, Ce 5d, Ce 4f, Y 4d and S 3p, so any other shell, such as the s of Ce and Y, counts among the other orbitals, however large its part. The other spin's edge lies 0.97 eV below the top and 0.02 eV above the bottom. The top and the bottom have opposite spins.", "The remaining notes are on the crystal's structure and ground state.", "The magnetic order is undecided, since the lowest states are too close to rank with confidence. The spins lie 8.1 Å or more apart and hardly couple, so they would be paramagnetic at all but the lowest temperatures."]}, "run_times": {"this_property": ["Our DFT code, r²SCAN+rVV10 single point with density of states, 2 runs (16 atoms, 9×9×9 k-mesh for the density of states, spin-polarised): 84 s (6×6×6 k-mesh) and 2.2 min (5×5×5 k-mesh) on 16 vCPUs."]}}